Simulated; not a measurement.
{"formula": "Na3Fe2Cl8", "space_group": "C2/m", "property": "a calculation that gave no result", "of": {"calculation": "a sum over the Fermi surface"}, "method": {"name": "a sum over the Fermi surface, for the crystal as relaxed in r²SCAN+U+rVV10 (U = 2.5 eV on Fe)", "program": "dft"}, "notes": ["The remaining notes are on the crystal's structure and ground state.", "r²SCAN+U+rVV10 can choose the wrong magnetic order, or give one to a crystal that really has none."], "caution": "The crystal's structure or ground state is in some doubt; see the notes after the results.", "structure": {"cell": {"a": 12.895, "b": 7.86, "c": 6.77, "beta": 111.23}, "sites": [["Na", "2a", 0, 0, 0], ["Na", "4h", 0, 0.2671, 0.5], ["Fe", "4i", 0.3151, 0, 0.8701], ["Cl", "4i", 0.1234, 0, 0.7397], ["Cl", "4i", 0.3632, 0, 0.2256], ["Cl", "8j", 0.1272, 0.2635, 0.2482]], "relaxed_in": "r²SCAN+U+rVV10 (U = 2.5 eV on Fe)", "starting_structure": "a calculated one from the Alexandria database"}, "ground_state": {"method": "r²SCAN+U+rVV10", "program": "dft", "energy_above_hull_meV_per_atom": 54, "magnetic_order": "ferromagnetic", "kind_of_order_is_decided_in_this_method": false}, "notes_on_the_results": {"notes": ["The sums over the Fermi surface didn't settle. Its pockets are too small for the densest k-meshes that were used.", "The remaining notes are on the crystal's structure and ground state.", "The magnetic order is undecided, since the lowest states are too close to rank with confidence.", "The crystal comes out as a metal with its U, which suits insulators: a U favours moments, and an order of charges or orbitals that would open a gap can be missed."]}, "run_times": {"this_calculation": ["r²SCAN+U+rVV10 single point with band energies, 28 runs (13 atoms, 384 k-points, spin-polarised): from 37 s (bands at 506 k-points) to 2.5 min (bands at 689 k-points) on 16 vCPUs, summing to 39 min.", "BoltzTraP2, band interpolation and Boltzmann transport, 4 runs (13 atoms, 2 bands): from 1 s (184 irreducible k-points) to 6 s (1,378 irreducible k-points) on 4 vCPUs (AMD EPYC), summing to 11 s.", "BoltzTraP2, band interpolation and Boltzmann transport, 2 runs (13 atoms, 2 bands): 34 s (4,050 irreducible k-points) and 6.0 min (11,413 irreducible k-points) on 32 vCPUs.", "Together these used 14 vCPU-hours."]}}